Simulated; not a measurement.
{"molecule": "SiCl(OH)3", "what": "The cross section and rate for the ionisation of chlorotrihydroxysilane by electrons, with its polarisability, in the gas", "formula": "H3ClO3Si", "ligands": {"OH": "hydroxo"}, "about": "Each species is calculated as one molecule in vacuum, in its lowest form found. Molecules are chosen to fill series, and some have never been made.", "series": ["The ions of MCl(OH)3, in the gas", "The ions of Si(OH)3X, in the gas", "The ions of SiClX3, in the gas", "The ions of SiCl₄₋ₙ(OH)ₙ, in the gas", "The ions of SiCl(OH)ₙ, in the gas"], "method": {"structure": "The lowest form found of the neutral, a singlet, from starts that the learned potential OrbMol-v2 proposed. It was relaxed in ωB97X-D3(BJ), in PySCF.", "cross_section": "The binary-encounter-Bethe (BEB) model of Kim and Rudd (Phys. Rev. A 50, 3954), a formula with no fitted constant, on the binding and kinetic energies of Hartree–Fock orbitals from PySCF 2.15.1. Those are in def2-TZVP. The level with the largest share (90%) of the orbital that ωB97X-D3(BJ)'s ion lacks is moved to ωB97M-V's vertical ionisation energy, as is any that lies above that, and the others keep Hartree–Fock's energies, which are often too deep. The rates depend strongly on those levels, so they're rougher than the peak. It's the total over all the ions that a collision gives, but leaves out excitation followed by autoionisation. Orbitals of like energies are listed together. Atoms beyond Ne have that basis uncontracted, and SBKJC core potentials, after Huo and Kim (Chem. Phys. Lett. 319, 576). Ionisation from those cores is left out.", "on_G₀W₀'s_levels": "The same sum, on ωB97X-D3(BJ)'s orbitals in that basis, with their binding energies from PySCF's G₀W₀ (density-fitted, by analytic continuation), and with no level moved. Each estimates a band of the photoelectron spectrum, without spin–orbit coupling, though beyond about 20 eV a real band often breaks up into satellites. Levels that DFT puts deeper than 40 eV only keep DFT's energies, and are marked so. A level's make-up is Löwdin's, in the free atoms' orbitals.", "dipole_and_polarisability": "ωB97M-V without its VV10 term, in PySCF, with all electrons in x2c-TZVPPall and diffuse functions. The polarisability is the electronic part alone, from the dipole in small static fields."}, "checks_against_measurements": ["On 13 measured peak cross sections of main-group molecules (etchants, CO2 and halides of Si, Ga, Ge and Sn), BEB on Hartree–Fock's levels is off by a mean of 1.54 Å² (20.6%), and it misses the limits that were set beforehand (20% in values, 50% in their differences, and 85% of those with the right sign). Its mean signed error is -9.8%, and its largest is 3.71 Å². Its differences between related molecules are 38% off, and 10 of the 11 that are clearly not zero have the right sign. On those 13, BEB on G₀W₀'s levels is off by 22.7%, and misses the limits too. On 7 more (alcohols, oxides of nitrogen and C2H2), which are too few to judge, the two are off by 12.5% and 20.6%, or 16.1% and 19.5% with a rough value for SiMe4.", "The rates, and the cross sections away from the peak, aren't checked.", "On 240 measured photoelectron bands up to 20 eV, of 50 small closed-shell molecules with no metal (matched in order), G₀W₀ is off by a mean of 0.24 eV (1.6%) and at most 1.0 eV, which passes the limit of 3% that was set beforehand. On 58 measured first bands of closed shells, many with heavy atoms, G₀W₀ is off by a mean of 0.15 eV (1.3%) and at most 0.5 eV, which passes the limit of 3% that was set beforehand. Radicals' aren't checked.", "On 16 measured polarisabilities (of hydrides, halides, three metallocenes and OsO4), ωB97M-V is off by a mean of 0.31 Å³ (3.6%), which passes the limit of 6% that was set beforehand, as do its trends. It had no case like this one, so this counts as unchecked."], "vertical_ionisation_energy_eV": {"ωB97M-V": 11.77, "PBE0-D3(BJ)": 11.42, "r²SCAN-D4": 11.06, "B2GP-PLYP-D3(BJ)": 11.82, "CCSD(T)": 11.92}, "Hartree–Fock_orbitals_[binding_eV,kinetic_eV,electrons]": [[12.8, 29.2, 4, "moved to the ionisation energy"], [13.9, 44.5, 2], [14.8, 56.9, 6], [15.9, 56.1, 4], [17.4, 39.3, 2], [19.7, 50.8, 4], [21.7, 43.0, 2], [29.9, 15.0, 2], [36.8, 73.0, 4], [37.7, 66.7, 2], [559.9, 794.4, 6]], "BEB_cross_section_Å²": {"12 eV": 0.0415, "15 eV": 0.683, "20 eV": 2.63, "30 eV": 5.98, "50 eV": 9.15, "70 eV": 10.1, "100 eV": 10.2, "200 eV": 8.56, "500 eV": 5.22, "1000 eV": 3.21}, "its_peak": {"eV": 87, "Å²": 10.3}, "BEB_rate_coefficient_for_Maxwellian_electrons_m³_per_s": {"kT = 2 eV": {"value": 1e-16, "with_the_methods'_highest_and_lowest_ionisation_energies": [9.4e-17, 1.5e-16]}, "kT = 3 eV": {"value": 1.1e-15, "with_the_methods'_highest_and_lowest_ionisation_energies": [1.1e-15, 1.4e-15]}, "kT = 5 eV": {"value": 9.3e-15, "with_the_methods'_highest_and_lowest_ionisation_energies": [9e-15, 1.1e-14]}, "kT = 10 eV": {"value": 5.8e-14, "with_the_methods'_highest_and_lowest_ionisation_energies": [5.7e-14, 6.2e-14]}}, "on_G₀W₀'s_levels": {"G₀W₀_levels_[binding_eV,kinetic_eV,electrons,make-up]": [[12.0, 36.3, 4, "71% Cl 3p, 28% O 2p"], [12.8, 52.8, 2, "72% O 2p, 25% Cl 3p"], [13.4, 54.3, 6, "80% O 2p"], [14.4, 54.2, 4, "79% O 2p"], [16.0, 34.7, 2, "37% Cl 3p, 35% O 2p"], [18.4, 52.0, 4, "74% O 2p"], [20.3, 42.9, 2, "67% O 2p"], [25.5, 15.4, 2, "82% Cl 3s"], [31.9, 73.7, 4, "74% O 2s"], [32.7, 66.1, 2, "68% O 2s"], [523.3, 793.8, 6, "100% O 1s", "DFT's"]], "BEB_cross_section_Å²": {"15 eV": 0.87, "20 eV": 3.16, "30 eV": 6.84, "50 eV": 10.3, "70 eV": 11.3, "100 eV": 11.4, "200 eV": 9.42, "500 eV": 5.72, "1000 eV": 3.51}, "its_peak": {"eV": 85, "Å²": 11.5}, "BEB_rate_coefficient_for_Maxwellian_electrons_m³_per_s": {"kT = 2 eV": 1.1e-16, "kT = 3 eV": 1.3e-15, "kT = 5 eV": 1.1e-14, "kT = 10 eV": 6.7e-14}, "agreement": "Its first level, at 12.02 eV, is 2% above ωB97M-V's vertical ionisation energy without its spin–orbit shift. Its peak is 11% above that on Hartree–Fock's levels, and its rate at kT = 3 eV is 17% above theirs."}, "in_ωB97M-V": {"dipole_moment_D": 0.65, "mean_polarisability_Å³": 7.31}, "atoms_in_ωB97X-D3(BJ)_Å": "Si 0.000 0.000 0.000; Cl -1.897 0.425 0.675; O 0.940 1.311 0.183; H 0.646 2.140 -0.202; O 0.611 -1.235 0.860; H 0.637 -1.154 1.816; O -0.069 -0.408 -1.570; H -0.662 -1.116 -1.831", "run_times": ["ωB97X-D3(BJ) relaxations of a neutral species, with its vibrations, and its single points in four functionals and with spin–orbit coupling, and its ions at that structure, its Hartree–Fock orbitals and its dipole in small fields, in PySCF (8 atoms): 489 s on 4 vCPUs (Intel Xeon).", "ωB97X-D3(BJ) single points of a neutral and its cation, with the neutral's Hartree–Fock orbitals and G0W0 levels, in PySCF (8 atoms): 46 s on 4 vCPUs (Intel Xeon)."]}